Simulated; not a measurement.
{"formula": "YPd3As2", "space_group": "P-3m1", "property": "Bader charges", "method": {"name": "r²SCAN, with Bader's analysis of the density", "program": "our DFT code", "known_error": "In our tests on over 100 crystals, our DFT code's and VASP's mean charges of an element differed by 0.01 e in the median, and by about 0.3 e at most, in perchlorates, where our DFT code's match a calculation with all the electrons."}, "notes": ["Sites are numbered by element in the order of the structure's list, and are given only where an element's atoms differ by 0.05 e or more.", "A Bader charge is not an oxidation state: in a salt it's usually smaller, and in an alloy it also counts how the atoms share the space.", "Our own script averages the atoms' charges, and gives any maximum of the density on a bond between two like atoms of a non-metal or metalloid to those atoms.", "Electrons between the atoms, as in an electride, count as an atom's unless the density has a maximum there."], "caution": "The crystal's structure or ground state is in some doubt; see the notes after the results.", "values": {"mean_charges_e": {"Y": 1.79, "Pd": -0.26, "As": -0.51}, "charges_of_unlike_sites_e": {"Pd1": -0.12, "Pd2": -0.32}, "mean_basin_volumes_Å3": {"Y": 15.1, "Pd": 16.9, "As": 19.6}}, "structure": {"cell": {"a": 4.291, "c": 6.597}, "sites": [["Y", "1a", 0, 0, 0], ["Pd", "1b", 0, 0, 0.5], ["Pd", "2d", "1/3", "2/3", 0.3161], ["As", "2d", "1/3", "2/3", 0.7402]], "relaxed_in": "r²SCAN", "starting_structure": "a calculated one from the Open Quantum Materials Database"}, "ground_state": {"method": "r²SCAN", "program": "our DFT code", "energy_above_hull_meV_per_atom": 80, "magnetic_order": "none"}, "notes_on_the_results": {"notes": ["The remaining notes are on the crystal's structure and ground state.", "Another structure of this formula, one built by analogy with a form of GdPd₃As₂, in space group C2/m, lies 70 meV per atom below the crystal."]}, "run_times": {"this_property": ["Our DFT code, r²SCAN single point with Bader charges (6 atoms, 972 k-points): 25 s on 4 vCPUs (Intel Xeon)."]}}